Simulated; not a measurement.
{"formula": "C4H10Cl2N10Zn", "space_group": "C2/c", "property": "electric field gradients and quadrupole couplings", "method": {"name": "r²SCAN+rVV10", "program": "dft", "known_error": "In our tests on 74 crystals, 83 quadrupole couplings of various elements lay typically 10% from the measured ones, and within 25% four times in five, though small ones can be far off."}, "notes": ["The gradients are for atoms at rest. Vzz is the tensor's principal value of largest size. A coupling is the size of eQVzz/h, for the isotope's tabulated quadrupole moment Q (Stone, IAEA, INDC(NDS)-0833, 2021). A site's number counts its element's sites in the structure's order.", "Our tests had no ²H, and no ¹⁴N in a molecule. Where water or a CH₃, NH₃ or NH₄ group turns, a measured coupling is an average, and can be far smaller.", "The remaining notes are on the crystal's structure and ground state.", "In a crystal of molecules, the gap in r²SCAN+rVV10 was typically 35 to 45% narrower than by G₀W₀ in our tests."], "caution": "Some of these results are doubtful; see the notes after them.", "values": {"sites": {"Zn": {"Vzz_1e21_V_per_m2": -4.31, "asymmetry": 0.65, "isotope": "67Zn", "quadrupole_coupling_size_MHz": 12.7, "highest_NQR_line_MHz": 3.56}, "C1": {"Vzz_1e21_V_per_m2": -2.46, "asymmetry": 0.02}, "C2": {"Vzz_1e21_V_per_m2": -1.39, "asymmetry": 0.64}, "N1": {"Vzz_1e21_V_per_m2": 7.69, "asymmetry": 0.23, "isotope": "14N", "quadrupole_coupling_size_MHz": 3.8, "highest_NQR_line_MHz": 3.08}, "N2": {"Vzz_1e21_V_per_m2": -8.06, "asymmetry": 0.9, "isotope": "14N", "quadrupole_coupling_size_MHz": 3.98, "highest_NQR_line_MHz": 3.88}, "N3": {"Vzz_1e21_V_per_m2": -8.81, "asymmetry": 0.49, "isotope": "14N", "quadrupole_coupling_size_MHz": 4.36, "highest_NQR_line_MHz": 3.8}, "N4": {"Vzz_1e21_V_per_m2": -12.2, "asymmetry": 0.87, "isotope": "14N", "quadrupole_coupling_size_MHz": 6.05, "highest_NQR_line_MHz": 5.85}, "N5": {"Vzz_1e21_V_per_m2": -8.24, "asymmetry": 0.46, "isotope": "14N", "quadrupole_coupling_size_MHz": 4.07, "highest_NQR_line_MHz": 3.52}, "H1": {"Vzz_1e21_V_per_m2": 2.84, "asymmetry": 0.08, "isotope": "2H", "quadrupole_coupling_size_MHz": 0.196, "highest_NQR_line_MHz": 0.151}, "H2": {"Vzz_1e21_V_per_m2": 3.36, "asymmetry": 0.17, "isotope": "2H", "quadrupole_coupling_size_MHz": 0.232, "highest_NQR_line_MHz": 0.184}, "H3": {"Vzz_1e21_V_per_m2": 2.75, "asymmetry": 0.21, "isotope": "2H", "quadrupole_coupling_size_MHz": 0.19, "highest_NQR_line_MHz": 0.153}, "H4": {"Vzz_1e21_V_per_m2": 3.3, "asymmetry": 0.18, "isotope": "2H", "quadrupole_coupling_size_MHz": 0.228, "highest_NQR_line_MHz": 0.181}, "H5": {"Vzz_1e21_V_per_m2": 3.45, "asymmetry": 0.17, "isotope": "2H", "quadrupole_coupling_size_MHz": 0.239, "highest_NQR_line_MHz": 0.189}, "Cl": {"Vzz_1e21_V_per_m2": 9.57, "asymmetry": 0.05, "Vzz_axis": "towards a neighbouring Zn", "isotope": "35Cl", "quadrupole_coupling_size_MHz": 18.9, "highest_NQR_line_MHz": 9.46}}}, "structure": {"cell": {"a": 13.178, "b": 9.514, "c": 10.856, "beta": 122.89}, "sites": [["Zn", "4e", 0, 0.1032, 0.25], ["C", "8f", 0.0289, 0.3517, 0.965], ["C", "8f", 0.1211, 0.2328, 0.5538], ["N", "8f", 0.0237, 0.2163, 0.4186], ["N", "8f", 0.071, 0.2918, 0.0912], ["N", "8f", 0.0901, 0.3196, 0.6287], ["N", "8f", 0.1644, 0.3703, 0.7713], ["N", "8f", 0.2308, 0.1798, 0.611], ["H", "8f", 0.0785, 0.4164, 0.9337], ["H", "8f", 0.1974, 0.2854, 0.8396], ["H", "8f", 0.2055, 0.313, 0.2783], ["H", "8f", 0.2348, 0.4217, 0.777], ["H", "8f", 0.2415, 0.108, 0.5501], ["Cl", "8f", 0.1683, 0.0328, 0.8475]], "relaxed_in": "r²SCAN+rVV10", "starting_structure": "a measured one from the Crystallography Open Database"}, "ground_state": {"method": "r²SCAN+rVV10", "program": "dft", "energy_above_hull_meV_per_atom": 203, "magnetic_order": "none"}, "notes_on_the_results": {"notes": ["Among the atoms of Cl, Vzz lies along 2 different directions.", "By Löwdin's projections, Cl's p orbital along the axis of Vzz holds 1.83 electrons, and the two across it 1.94 each on average. These counts move charge from anions to cations, so they compare only between sites with like neighbours, and to about 0.03 electron. In our tests an imbalance of under 0.2 electron followed the gradient poorly.", "Where the asymmetry is near 1, Vzz's sign and axis say little."]}, "run_times": {"this_property": ["r²SCAN+rVV10 single point with electric field gradients (54 atoms, 64 k-points): 27 s on 16 vCPUs (Intel Xeon).", "r²SCAN+rVV10 single point (54 atoms, 64 k-points): 53 s on 16 vCPUs (Intel Xeon).", "Together these used 21 vCPU-minutes."]}}